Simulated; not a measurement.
{"formula": "Y2Mo2Ge2C", "space_group": "C2/m", "property": "plasma frequency and Fermi velocity", "method": {"name": "r²SCAN", "program": "The DFT code and BoltzTraP2 26.3.1", "known_error": "In our tests on 28 metals, its plasma frequencies missed the measured ones by 13% in the median and were mostly too high, most of all in the magnets Fe and FeSn, at 1.7 and 2.6 times the measured."}, "notes": ["BoltzTraP2 interpolated the bands from 1224 irreducible k-points. The sums over the Fermi surface are at 300 K, without spin–orbit coupling. The plasma frequency is Drude's, unscreened. All electrons are taken to have one mean free path λ, which isn't calculated. Correlations that make electrons heavier are left out."], "values": {"plasma_frequency_eV": 2.68, "rms_fermi_velocity_1e5_m_per_s": 4.53, "resistivity_times_mean_free_path_1e-16_ohm_m2": 33.3, "lowest_plasma_frequency_eV": 2.34, "highest_plasma_frequency_eV": 3.01, "resistivity_times_mean_free_path_along_best_axis_1e-16_ohm_m2": 26.7, "resistivity_times_mean_free_path_along_worst_axis_1e-16_ohm_m2": 44.3}, "structure": {"cell": {"a": 11.086, "b": 3.843, "c": 7.174, "beta": 124.09}, "sites": [["Y", "4i", 0.4289, 0, 0.7096], ["Mo", "4i", 0.2041, 0, 0.078], ["Ge", "4i", 0.1375, 0, 0.6604], ["C", "2a", 0, 0, 0]], "relaxed_in": "r²SCAN", "starting_structure": "a calculated one from the Alexandria database"}, "ground_state": {"method": "r²SCAN", "program": "dft", "energy_above_hull_meV_per_atom": 0, "magnetic_order": "none"}, "notes_on_the_results": {"notes": ["The plasma frequency is 3.01 eV at 10° from the normal to the ab plane, 2.64 at 10° from a and 2.34 along b, with a root mean square of 2.68. On their own k-mesh, these sums have 0.24 states per eV and atom at the Fermi level.", "The resistivity times λ is 26.7 × 10⁻¹⁶ Ω m² at 7° from the normal to the ab plane, 33.2 at 7° from a and 44.3 along b, with a harmonic mean of 33.3."]}, "run_times": {"this_property": ["r²SCAN single point with band energies, 5 runs (7 atoms, 360 k-points): from 9 s (bands at 180 k-points) to 16 s (bands at 1,224 k-points) on 16 vCPUs (AMD EPYC), summing to 58 s.", "BoltzTraP2, band interpolation and Boltzmann transport, 3 runs (7 atoms, 3 bands): from 3 s (180 irreducible k-points) to 6 s (1,224 irreducible k-points) on 4 vCPUs (Intel Xeon), summing to 12 s.", "Together these used 16 vCPU-minutes."]}}